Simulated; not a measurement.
{"material": "amorphous Al₀.₈Si₀.₂O₁.₁₆N₀.₂₉ on GaN", "family": "amorphous insulators on GaN and silicon carbide", "design": {"channel": "GaN", "host": "Al", "guest": "Si", "share": 0.2, "nitrogen": 0.2}, "what": "one periodic stack of amorphous Al₀.₈Si₀.₂O₁.₁₆N₀.₂₉ and GaN(0001), with two interfaces", "formula": "Al44Ga120H18N138O70Si11", "method": "Quenched from the melt with the learned potential PET-MAD, and partly relaxed in r²SCAN with the channel's inner planes held. The barriers use this stack's line-up, HSE06 edges for the channel, and dielectric-dependent PBE0 edges for the vibrating glass. The channel is two mirrored halves, whose backs are capped with hydrogen and face each other across a gap.", "check_against_measurements": {"summary": "Barriers for holes were compared with 18 photoemission values from three groups, mostly of simple oxides on GaN. A change of insulator within one group's values was 0.63 eV off, against 1.03 eV for predicting no change, but among the metal oxides alone it was hardly better than predicting no change. Barriers for electrons failed the same check (1.6 eV off, no better than no change), and oxynitrides, the interface's own dipole and the other properties are unchecked.", "properties": {"barrier for holes": {"bar": "missed, with an error in a change of 0.63 eV, where 0.5 was allowed and predicting no change gives 1.03", "least_change_taken_as_resolved": "0.65 eV"}}, "failed": {"barrier for electrons": "an error in a change of 1.63 eV, against a bar of 0.50 and 1.60 for predicting no change"}}, "known_limit": "Against 12 measured cases on GaN and SiC, ten of this method's conduction edges were within about 0.8 eV, as often high as low. MgO's was about 3 eV too low, and that of an oxide of Al and Ti 1.5 eV too high. So a change in the barrier for electrons between insulators was no better than predicting none.", "caveats": ["By our own rule, a cell is partly crystallised if its cations' strongest Bragg peak is over half a perfect crystal's. Glassy ones have 0.15 to 0.4 of it, and some lie between.", "The hybrid's gaps of these glasses can miss those of real films by about 2 eV either way. Silica's is 9.9 eV against a measured 8.9 (Afanas'ev and Stesmans, 2000), and MgO's barriers on GaN are 2.3 eV for holes and 0.1 for electrons, against a measured 1.2 and 2.8 (Supardan and colleagues, 2019)."], "against_photoemission": "This very pair wasn't compared. In the check's Al₂O₃ on GaN, the insulator's conduction edge over the channel's valence edge is 0.13 eV above the median of 3 series of measurements (whose values span 0.8 eV), and the barrier for holes is within 0.1 eV of the median of 2 series of measurements (whose values span 0.8 eV). Nitrogen moves the valence edge, and this design may miss by another amount.", "quench_ps": 13.8, "partly_crystallised": false, "strongest_bragg_peak_of_the_cations": 0.176, "barriers_ev": {"electrons": 3.399, "holes": -0.094}, "r2scan_gap_at_one_k_point_ev": 0.601, "largest_force_left_ev_angstrom": 0.36, "structure_from_learned_potential": {"lattice_angstrom": [[9.567, 5.524, 0.0], [-9.567, 5.524, 0.0], [0.0, 0.0, 46.457]], "sites_fractional": [["Ga", 0.0017, 0.5038, 0.6013], ["Ga", 0.1715, 0.8327, 0.6025], ["Ga", 0.0035, 0.0062, 0.6039], ["Ga", 0.1701, 0.3395, 0.6005], ["Ga", 0.3422, 0.6695, 0.6011], ["Ga", 0.3362, 0.1629, 0.6034], ["Ga", 0.4978, 0.4931, 0.6016], ["Ga", 0.6794, 0.8385, 0.6034], ["Ga", 0.4979, 0.9961, 0.6021], ["Ga", 0.6643, 0.3285, 0.611], ["Ga", 0.838, 0.6686, 0.6027], ["Ga", 0.8397, 0.1739, 0.6023], ["N", 0.1726, 0.6664, 0.5891], ["N", 0.3346, 0.9982, 0.5884], ["N", 0.1719, 0.1718, 0.5906], ["N", 0.3377, 0.5016, 0.5879], ["N", 0.51, 0.8354, 0.5892], ["N", 0.5036, 0.329, 0.5908], ["N", 0.6675, 0.6642, 0.591], ["N", 0.8402, 0.0071, 0.5891], ["N", 0.6678, 0.1677, 0.5922], ["N", 0.8292, 0.4962, 0.5912], ["N", 0.0048, 0.8386, 0.5902], ["N", 0.0034, 0.3385, 0.5886], ["Ga", 0.1675, 0.6668, 0.5472], ["Ga", 0.3333, 0.9997, 0.5471], ["Ga", 0.1675, 0.1668, 0.5479], ["Ga", 0.3341, 0.5003, 0.5465], ["Ga", 0.5018, 0.834, 0.5474], ["Ga", 0.5013, 0.332, 0.5485], ["Ga", 0.6667, 0.6666, 0.548], ["Ga", 0.8343, 0.001, 0.5474], ["Ga", 0.6667, 0.168, 0.5489], ["Ga", 0.831, 0.4982, 0.5486], ["Ga", 0.0009, 0.8345, 0.5479], ["Ga", 0.0001, 0.3338, 0.5468], ["N", 0.0, 0.5, 0.5343], ["N", 0.1667, 0.8333, 0.5343], ["N", 0.0, 0.0, 0.5343], ["N", 0.1667, 0.3333, 0.5343], ["N", 0.3333, 0.6667, 0.5343], ["N", 0.3333, 0.1667, 0.5343], ["N", 0.5, 0.5, 0.5343], ["N", 0.6667, 0.8333, 0.5343], ["N", 0.5, 0.0, 0.5343], ["N", 0.6667, 0.3333, 0.5343], ["N", 0.8333, 0.6667, 0.5343], ["N", 0.8333, 0.1667, 0.5343], ["Ga", 0.0, 0.5, 0.4921], ["Ga", 0.1667, 0.8333, 0.4921], ["Ga", 0.0, 0.0, 0.4921], ["Ga", 0.1667, 0.3333, 0.4921], ["Ga", 0.3333, 0.6667, 0.4921], ["Ga", 0.3333, 0.1667, 0.4921], ["Ga", 0.5, 0.5, 0.4921], ["Ga", 0.6667, 0.8333, 0.4921], ["Ga", 0.5, 0.0, 0.4921], ["Ga", 0.6667, 0.3333, 0.4921], ["Ga", 0.8333, 0.6667, 0.4921], ["Ga", 0.8333, 0.1667, 0.4921], ["N", 0.1667, 0.6667, 0.4784], ["N", 0.3333, 1.0, 0.4784], ["N", 0.1667, 0.1667, 0.4784], ["N", 0.3333, 0.5, 0.4784], ["N", 0.5, 0.8333, 0.4784], ["N", 0.5, 0.3333, 0.4784], ["N", 0.6667, 0.6667, 0.4784], ["N", 0.8333, 1.0, 0.4784], ["N", 0.6667, 0.1667, 0.4784], ["N", 0.8333, 0.5, 0.4784], ["N", 0.0, 0.8333, 0.4784], ["N", 1.0, 0.3333, 0.4784], ["Ga", 0.1667, 0.6667, 0.4362], ["Ga", 0.3333, 1.0, 0.4362], ["Ga", 0.1667, 0.1667, 0.4362], ["Ga", 0.3333, 0.5, 0.4362], ["Ga", 0.5, 0.8333, 0.4362], ["Ga", 0.5, 0.3333, 0.4362], ["Ga", 0.6667, 0.6667, 0.4362], ["Ga", 0.8333, 1.0, 0.4362], ["Ga", 0.6667, 0.1667, 0.4362], ["Ga", 0.8333, 0.5, 0.4362], ["Ga", 0.0, 0.8333, 0.4362], ["Ga", 1.0, 0.3333, 0.4362], ["N", 0.0, 0.5, 0.4225], ["N", 0.1667, 0.8333, 0.4225], ["N", 0.0, 0.0, 0.4225], ["N", 0.1667, 0.3333, 0.4225], ["N", 0.3333, 0.6667, 0.4225], ["N", 0.3333, 0.1667, 0.4225], ["N", 0.5, 0.5, 0.4225], ["N", 0.6667, 0.8333, 0.4225], ["N", 0.5, 0.0, 0.4225], ["N", 0.6667, 0.3333, 0.4225], ["N", 0.8333, 0.6667, 0.4225], ["N", 0.8333, 0.1667, 0.4225], ["Ga", 0.0, 0.5, 0.3803], ["Ga", 0.1667, 0.8333, 0.3803], ["Ga", 0.0, 0.0, 0.3803], ["Ga", 0.1667, 0.3333, 0.3803], ["Ga", 0.3333, 0.6667, 0.3803], ["Ga", 0.3333, 0.1667, 0.3803], ["Ga", 0.5, 0.5, 0.3803], ["Ga", 0.6667, 0.8333, 0.3803], ["Ga", 0.5, 0.0, 0.3803], ["Ga", 0.6667, 0.3333, 0.3803], ["Ga", 0.8333, 0.6667, 0.3803], ["Ga", 0.8333, 0.1667, 0.3803], ["N", 0.1667, 0.6667, 0.3665], ["N", 0.3333, 1.0, 0.3665], ["N", 0.1667, 0.1667, 0.3665], ["N", 0.3333, 0.5, 0.3665], ["N", 0.5, 0.8333, 0.3665], ["N", 0.5, 0.3333, 0.3665], ["N", 0.6667, 0.6667, 0.3665], ["N", 0.8333, 1.0, 0.3665], ["N", 0.6667, 0.1667, 0.3665], ["N", 0.8333, 0.5, 0.3665], ["N", 0.0, 0.8333, 0.3665], ["N", 1.0, 0.3333, 0.3665], ["H", 0.3333, 1.0, 0.3446], ["H", 0.1667, 0.1667, 0.3446], ["H", 0.3333, 0.5, 0.3446], ["H", 0.5, 0.8333, 0.3446], ["H", 0.6667, 0.6667, 0.3446], ["H", 0.6667, 0.1667, 0.3446], ["H", 0.8333, 0.5, 0.3446], ["H", 0.0, 0.8333, 0.3446], ["H", 1.0, 0.3333, 0.3446], ["Ga", 0.0038, 0.5023, 0.9963], ["Ga", 0.1749, 0.8446, 0.9978], ["Ga", 0.0025, 0.0057, 0.0], ["Ga", 0.1627, 0.3297, 0.001], ["Ga", 0.3355, 0.6696, 0.0005], ["Ga", 0.3393, 0.1714, 0.0022], ["Ga", 0.4981, 0.5045, 0.9999], ["Ga", 0.6713, 0.8418, 0.9972], ["Ga", 0.5019, 0.0043, 0.9995], ["Ga", 0.6699, 0.3366, 0.0021], ["Ga", 0.8354, 0.6693, 0.0067], ["Ga", 0.8308, 0.168, 0.0016], ["N", 0.1676, 0.6725, 0.0118], ["N", 0.3366, 0.0044, 0.0152], ["N", 0.1712, 0.1686, 0.0143], ["N", 0.3312, 0.4989, 0.0141], ["N", 0.5029, 0.8361, 0.0129], ["N", 0.5046, 0.3424, 0.0141], ["N", 0.6674, 0.6715, 0.0125], ["N", 0.8344, 0.0022, 0.0141], ["N", 0.665, 0.1692, 0.0152], ["N", 0.8397, 0.5042, 0.014], ["N", 0.003, 0.8373, 0.0126], ["N", 0.9993, 0.3348, 0.0142], ["Ga", 0.1662, 0.6672, 0.0547], ["Ga", 0.3341, 0.0002, 0.0563], ["Ga", 0.1674, 0.1673, 0.0562], ["Ga", 0.3327, 0.4996, 0.0561], ["Ga", 0.5007, 0.8341, 0.0553], ["Ga", 0.5005, 0.3345, 0.0562], ["Ga", 0.6651, 0.6677, 0.0561], ["Ga", 0.833, 0.0001, 0.0558], ["Ga", 0.6659, 0.166, 0.0566], ["Ga", 0.8351, 0.4991, 0.0566], ["Ga", 0.003, 0.8359, 0.0561], ["Ga", 0.9998, 0.3337, 0.0559], ["N", 0.0, 0.5, 0.0697], ["N", 0.1667, 0.8333, 0.0697], ["N", 0.0, 0.0, 0.0697], ["N", 0.1667, 0.3333, 0.0697], ["N", 0.3333, 0.6667, 0.0697], ["N", 0.3333, 0.1667, 0.0697], ["N", 0.5, 0.5, 0.0697], ["N", 0.6667, 0.8333, 0.0697], ["N", 0.5, 0.0, 0.0697], ["N", 0.6667, 0.3333, 0.0697], ["N", 0.8333, 0.6667, 0.0697], ["N", 0.8333, 0.1667, 0.0697], ["Ga", 0.0, 0.5, 0.1118], ["Ga", 0.1667, 0.8333, 0.1118], ["Ga", 0.0, 0.0, 0.1118], ["Ga", 0.1667, 0.3333, 0.1118], ["Ga", 0.3333, 0.6667, 0.1118], ["Ga", 0.3333, 0.1667, 0.1118], ["Ga", 0.5, 0.5, 0.1118], ["Ga", 0.6667, 0.8333, 0.1118], ["Ga", 0.5, 0.0, 0.1118], ["Ga", 0.6667, 0.3333, 0.1118], ["Ga", 0.8333, 0.6667, 0.1118], ["Ga", 0.8333, 0.1667, 0.1118], ["N", 0.1667, 0.6667, 0.1256], ["N", 0.3333, 1.0, 0.1256], ["N", 0.1667, 0.1667, 0.1256], ["N", 0.3333, 0.5, 0.1256], ["N", 0.5, 0.8333, 0.1256], ["N", 0.5, 0.3333, 0.1256], ["N", 0.6667, 0.6667, 0.1256], ["N", 0.8333, 1.0, 0.1256], ["N", 0.6667, 0.1667, 0.1256], ["N", 0.8333, 0.5, 0.1256], ["N", 0.0, 0.8333, 0.1256], ["N", 1.0, 0.3333, 0.1256], ["Ga", 0.1667, 0.6667, 0.1677], ["Ga", 0.3333, 1.0, 0.1677], ["Ga", 0.1667, 0.1667, 0.1677], ["Ga", 0.3333, 0.5, 0.1677], ["Ga", 0.5, 0.8333, 0.1677], ["Ga", 0.5, 0.3333, 0.1677], ["Ga", 0.6667, 0.6667, 0.1677], ["Ga", 0.8333, 1.0, 0.1677], ["Ga", 0.6667, 0.1667, 0.1677], ["Ga", 0.8333, 0.5, 0.1677], ["Ga", 0.0, 0.8333, 0.1677], ["Ga", 1.0, 0.3333, 0.1677], ["N", 0.0, 0.5, 0.1815], ["N", 0.1667, 0.8333, 0.1815], ["N", 0.0, 0.0, 0.1815], ["N", 0.1667, 0.3333, 0.1815], ["N", 0.3333, 0.6667, 0.1815], ["N", 0.3333, 0.1667, 0.1815], ["N", 0.5, 0.5, 0.1815], ["N", 0.6667, 0.8333, 0.1815], ["N", 0.5, 0.0, 0.1815], ["N", 0.6667, 0.3333, 0.1815], ["N", 0.8333, 0.6667, 0.1815], ["N", 0.8333, 0.1667, 0.1815], ["Ga", 0.0, 0.5, 0.2236], ["Ga", 0.1667, 0.8333, 0.2236], ["Ga", 0.0, 0.0, 0.2236], ["Ga", 0.1667, 0.3333, 0.2236], ["Ga", 0.3333, 0.6667, 0.2236], ["Ga", 0.3333, 0.1667, 0.2236], ["Ga", 0.5, 0.5, 0.2236], ["Ga", 0.6667, 0.8333, 0.2236], ["Ga", 0.5, 0.0, 0.2236], ["Ga", 0.6667, 0.3333, 0.2236], ["Ga", 0.8333, 0.6667, 0.2236], ["Ga", 0.8333, 0.1667, 0.2236], ["N", 0.1667, 0.6667, 0.2374], ["N", 0.3333, 1.0, 0.2374], ["N", 0.1667, 0.1667, 0.2374], ["N", 0.3333, 0.5, 0.2374], ["N", 0.5, 0.8333, 0.2374], ["N", 0.5, 0.3333, 0.2374], ["N", 0.6667, 0.6667, 0.2374], ["N", 0.8333, 1.0, 0.2374], ["N", 0.6667, 0.1667, 0.2374], ["N", 0.8333, 0.5, 0.2374], ["N", 0.0, 0.8333, 0.2374], ["N", 1.0, 0.3333, 0.2374], ["H", 0.3333, 1.0, 0.2594], ["H", 0.1667, 0.1667, 0.2594], ["H", 0.3333, 0.5, 0.2594], ["H", 0.5, 0.8333, 0.2594], ["H", 0.6667, 0.6667, 0.2594], ["H", 0.6667, 0.1667, 0.2594], ["H", 0.8333, 0.5, 0.2594], ["H", 0.0, 0.8333, 0.2594], ["H", 1.0, 0.3333, 0.2594], ["O", 0.7825, 0.49, 0.8719], ["Al", 0.0298, 0.2366, 0.7723], ["O", 0.2735, 0.5075, 0.9168], ["O", 0.497, 0.4977, 0.9585], ["Al", 0.3404, 0.5303, 0.8816], ["O", 0.1895, 0.1823, 0.9177], ["Al", 0.4413, 0.6028, 0.9369], ["N", 0.1371, 0.9053, 0.7361], ["N", 0.1447, 0.9489, 0.7994], ["Al", 0.7766, 0.7571, 0.6639], ["O", 0.1448, 0.3159, 0.9601], ["Al", 0.5906, 0.4647, 0.737], ["O", 0.6233, 0.6107, 0.6747], ["O", 0.8933, 0.0789, 0.6958], ["O", 0.6588, 0.0397, 0.6741], ["N", 0.6334, 0.3168, 0.6514], ["Al", 0.3643, 0.8066, 0.847], ["O", 0.2073, 0.5584, 0.8002], ["O", 0.7081, 0.0016, 0.7941], ["Al", 0.5745, 0.5169, 0.8047], ["N", 0.9695, 0.244, 0.8091], ["Al", 0.7679, 0.3083, 0.7472], ["O", 0.3271, 0.6256, 0.9618], ["Si", 0.3373, 0.343, 0.7042], ["O", 0.1577, 0.9476, 0.6808], ["Al", 0.3249, 0.2728, 0.7695], ["Al", 0.5378, 0.8526, 0.6549], ["Al", 0.5138, 0.6405, 0.7044], ["O", 0.9909, 0.6671, 0.6931], ["Al", 0.7231, 0.1379, 0.8857], ["N", 0.0414, 0.6852, 0.782], ["O", 0.7756, 0.8, 0.8781], ["Al", 0.8371, 0.5628, 0.8397], ["Al", 0.0692, 0.9748, 0.7661], ["O", 0.1238, 0.4009, 0.7552], ["Al", 0.5734, 0.2284, 0.8344], ["O", 0.6367, 0.6443, 0.7312], ["O", 0.4199, 0.6476, 0.7379], ["O", 0.3849, 0.189, 0.9622], ["O", 0.4424, 0.8134, 0.8131], ["O", 0.7702, 0.2792, 0.9111], ["Al", 0.8208, 0.3241, 0.9469], ["Al", 0.3106, 0.9574, 0.6614], ["N", 0.3205, 0.136, 0.8595], ["O", 0.7454, 0.4615, 0.7447], ["O", 0.9986, 0.5086, 0.642], ["O", 0.501, 0.7846, 0.6896], ["O", 0.8684, 0.6913, 0.6427], ["Al", 0.9045, 0.2306, 0.7115], ["N", 0.5823, 0.176, 0.872], ["O", 0.5071, 0.4214, 0.7712], ["Al", 0.6723, 0.3507, 0.8919], ["Al", 0.8333, 0.0451, 0.6599], ["Al", 0.1818, 0.7842, 0.7544], ["O", 0.9561, 0.4798, 0.8311], ["Si", 0.8812, 0.333, 0.8098], ["Si", 0.919, 0.8744, 0.8573], ["O", 0.396, 0.6612, 0.6402], ["Si", 0.7197, 0.05, 0.762], ["Al", 0.3851, 0.6242, 0.8134], ["Al", 0.5684, 0.4274, 0.6676], ["O", 0.3024, 0.2406, 0.8077], ["Al", 0.2482, 0.5147, 0.7301], ["N", 0.4381, 0.0293, 0.6959], ["Al", 0.7755, 0.0182, 0.94], ["O", 0.3667, 0.916, 0.754], ["O", 0.4436, 0.9335, 0.6399], ["N", 0.9408, 0.7535, 0.8376], ["O", 0.4419, 0.0917, 0.8117], ["Al", 0.5262, 0.3538, 0.947], ["O", 0.5197, 0.6829, 0.9023], ["O", 0.7555, 0.5509, 0.8044], ["O", 0.0042, 0.035, 0.9619], ["N", 0.2976, 0.6177, 0.8542], ["O", 0.2974, 0.0988, 0.6411], ["O", 0.0002, 0.0384, 0.6437], ["O", 0.1811, 0.4011, 0.6405], ["Al", 0.3779, 0.3354, 0.8419], ["O", 0.5555, 0.3713, 0.9118], ["O", 0.8717, 0.8414, 0.6957], ["O", 0.6805, 0.8563, 0.9581], ["O", 0.4189, 0.4924, 0.8231], ["O", 0.3738, 0.9181, 0.8725], ["O", 0.3421, 0.3793, 0.8754], ["O", 0.8885, 0.21, 0.6422], ["Al", 0.5462, 0.9413, 0.7081], ["O", 0.204, 0.9102, 0.9605], ["Al", 0.4569, 0.0697, 0.7754], ["O", 0.7847, 0.158, 0.9628], ["O", 0.1837, 0.7566, 0.8318], ["O", 0.0365, 0.3734, 0.6939], ["Al", 0.5804, 0.7312, 0.7571], ["O", 0.1729, 0.6316, 0.7395], ["O", 0.0475, 0.9714, 0.8772], ["O", 0.1314, 0.157, 0.7655], ["N", 0.4996, 0.3627, 0.7034], ["N", 0.654, 0.9155, 0.7367], ["O", 0.4359, 0.4381, 0.6411], ["O", 0.4784, 0.0088, 0.9606], ["Al", 0.1407, 0.5765, 0.8341], ["Si", 0.3394, 0.5037, 0.6546], ["Al", 0.1556, 0.0845, 0.663], ["O", 0.6279, 0.1383, 0.7601], ["O", 0.7529, 0.2578, 0.7089], ["Al", 0.3246, 0.0221, 0.727], ["O", 0.2142, 0.2186, 0.6865], ["O", 0.8856, 0.9745, 0.8345], ["O", 0.8423, 0.1641, 0.8598], ["O", 0.9333, 0.1401, 0.9225], ["Al", 0.8347, 0.942, 0.7232], ["N", 0.7096, 0.8659, 0.6441], ["O", 0.1042, 0.2125, 0.8541], ["Al", 0.1618, 0.4806, 0.9461], ["O", 0.3072, 0.3634, 0.7369], ["O", 0.5916, 0.8491, 0.855], ["N", 0.8744, 0.1731, 0.7485], ["Si", 0.4058, 0.072, 0.8804], ["Si", 0.9528, 0.1478, 0.8399], ["Si", 0.3535, 0.0311, 0.9483], ["N", 0.8977, 0.4071, 0.7761], ["Al", 0.0256, 0.8286, 0.7051], ["Al", 0.02, 0.3738, 0.6575], ["Al", 0.0087, 0.6632, 0.6573], ["Al", 0.0899, 0.529, 0.7714], ["Si", 0.0719, 0.165, 0.9393], ["O", 0.5522, 0.3756, 0.8323], ["O", 0.3686, 0.0608, 0.9146], ["O", 0.6817, 0.3556, 0.9622], ["Si", 0.6462, 0.8243, 0.8855], ["O", 0.8984, 0.9093, 0.7538], ["O", 0.1696, 0.7985, 0.6418], ["N", 0.9968, 0.4681, 0.9565], ["Si", 0.0729, 0.7893, 0.8135], ["N", 0.5851, 0.6986, 0.7951], ["O", 0.7201, 0.258, 0.8167], ["O", 0.3842, 0.1561, 0.7541], ["Al", 0.6186, 0.1861, 0.6803], ["Al", 0.8562, 0.5504, 0.7758], ["Al", 0.1786, 0.152, 0.8804], ["O", 0.6819, 0.9695, 0.9046], ["Al", 0.6267, 0.8583, 0.8167], ["Al", 0.2758, 0.0816, 0.8216], ["N", 0.3391, 0.4959, 0.6908]]}, "structure_after_r2scan": {"lattice_angstrom": [[9.567, 5.524, 0.0], [-9.567, 5.524, 0.0], [0.0, 0.0, 46.457]], "sites_fractional": [["Ga", 0.9996, 0.502, 0.6021], ["Ga", 0.1678, 0.8309, 0.6034], ["Ga", 1.0, 0.003, 0.6046], ["Ga", 0.167, 0.3381, 0.6011], ["Ga", 0.3406, 0.6688, 0.6023], ["Ga", 0.3323, 0.1605, 0.6044], ["Ga", 0.4945, 0.491, 0.602], ["Ga", 0.6743, 0.836, 0.6047], ["Ga", 0.4943, 0.9937, 0.6028], ["Ga", 0.6598, 0.3247, 0.6121], ["Ga", 0.8336, 0.6661, 0.6031], ["Ga", 0.8387, 0.1732, 0.6026], ["N", 0.1708, 0.6657, 0.5897], ["N", 0.3311, 0.9965, 0.5888], ["N", 0.1684, 0.1698, 0.591], ["N", 0.3349, 0.5001, 0.5881], ["N", 0.507, 0.8339, 0.5893], ["N", 0.5, 0.3266, 0.5911], ["N", 0.6641, 0.6626, 0.591], ["N", 0.8371, 0.0045, 0.5895], ["N", 0.6653, 0.1655, 0.5925], ["N", 0.8276, 0.4949, 0.5915], ["N", 0.0013, 0.8358, 0.5904], ["N", 0.0019, 0.3384, 0.5884], ["Ga", 0.1674, 0.6667, 0.5478], ["Ga", 0.333, 0.9996, 0.5476], ["Ga", 0.1671, 0.1666, 0.5484], ["Ga", 0.3338, 0.5003, 0.5469], ["Ga", 0.5015, 0.8338, 0.5478], ["Ga", 0.5009, 0.3316, 0.5489], ["Ga", 0.6662, 0.6664, 0.5483], ["Ga", 0.8339, 0.0005, 0.548], ["Ga", 0.6662, 0.1677, 0.5494], ["Ga", 0.8307, 0.498, 0.549], ["Ga", 0.0005, 0.8342, 0.5483], ["Ga", 0.0001, 0.3341, 0.547], ["N", 0.0, 0.5, 0.5343], ["N", 0.1667, 0.8333, 0.5343], ["N", 0.0, 0.0, 0.5343], ["N", 0.1667, 0.3333, 0.5343], ["N", 0.3333, 0.6667, 0.5343], ["N", 0.3333, 0.1667, 0.5343], ["N", 0.5, 0.5, 0.5343], ["N", 0.6667, 0.8333, 0.5343], ["N", 0.5, 0.0, 0.5343], ["N", 0.6667, 0.3333, 0.5343], ["N", 0.8333, 0.6667, 0.5343], ["N", 0.8333, 0.1667, 0.5343], ["Ga", 0.0, 0.5, 0.4921], ["Ga", 0.1667, 0.8333, 0.4921], ["Ga", 0.0, 0.0, 0.4921], ["Ga", 0.1667, 0.3333, 0.4921], ["Ga", 0.3333, 0.6667, 0.4921], ["Ga", 0.3333, 0.1667, 0.4921], ["Ga", 0.5, 0.5, 0.4921], ["Ga", 0.6667, 0.8333, 0.4921], ["Ga", 0.5, 0.0, 0.4921], ["Ga", 0.6667, 0.3333, 0.4921], ["Ga", 0.8333, 0.6667, 0.4921], ["Ga", 0.8333, 0.1667, 0.4921], ["N", 0.1667, 0.6667, 0.4784], ["N", 0.3333, 1.0, 0.4784], ["N", 0.1667, 0.1667, 0.4784], ["N", 0.3333, 0.5, 0.4784], ["N", 0.5, 0.8333, 0.4784], ["N", 0.5, 0.3333, 0.4784], ["N", 0.6667, 0.6667, 0.4784], ["N", 0.8333, 1.0, 0.4784], ["N", 0.6667, 0.1667, 0.4784], ["N", 0.8333, 0.5, 0.4784], ["N", 0.0, 0.8333, 0.4784], ["N", 1.0, 0.3333, 0.4784], ["Ga", 0.1667, 0.6667, 0.4362], ["Ga", 0.3333, 1.0, 0.4362], ["Ga", 0.1667, 0.1667, 0.4362], ["Ga", 0.3333, 0.5, 0.4362], ["Ga", 0.5, 0.8333, 0.4362], ["Ga", 0.5, 0.3333, 0.4362], ["Ga", 0.6667, 0.6667, 0.4362], ["Ga", 0.8333, 1.0, 0.4362], ["Ga", 0.6667, 0.1667, 0.4362], ["Ga", 0.8333, 0.5, 0.4362], ["Ga", 0.0, 0.8333, 0.4362], ["Ga", 1.0, 0.3333, 0.4362], ["N", 0.0, 0.5, 0.4225], ["N", 0.1667, 0.8333, 0.4225], ["N", 0.0, 0.0, 0.4225], ["N", 0.1667, 0.3333, 0.4225], ["N", 0.3333, 0.6667, 0.4225], ["N", 0.3333, 0.1667, 0.4225], ["N", 0.5, 0.5, 0.4225], ["N", 0.6667, 0.8333, 0.4225], ["N", 0.5, 0.0, 0.4225], ["N", 0.6667, 0.3333, 0.4225], ["N", 0.8333, 0.6667, 0.4225], ["N", 0.8333, 0.1667, 0.4225], ["Ga", 0.0, 0.5, 0.3803], ["Ga", 0.1667, 0.8333, 0.3803], ["Ga", 0.0, 0.0, 0.3803], ["Ga", 0.1667, 0.3333, 0.3803], ["Ga", 0.3333, 0.6667, 0.3803], ["Ga", 0.3333, 0.1667, 0.3803], ["Ga", 0.5, 0.5, 0.3803], ["Ga", 0.6667, 0.8333, 0.3803], ["Ga", 0.5, 0.0, 0.3803], ["Ga", 0.6667, 0.3333, 0.3803], ["Ga", 0.8333, 0.6667, 0.3803], ["Ga", 0.8333, 0.1667, 0.3803], ["N", 0.1667, 0.6667, 0.3665], ["N", 0.3333, 1.0, 0.3665], ["N", 0.1667, 0.1667, 0.3665], ["N", 0.3333, 0.5, 0.3665], ["N", 0.5, 0.8333, 0.3665], ["N", 0.5, 0.3333, 0.3665], ["N", 0.6667, 0.6667, 0.3665], ["N", 0.8333, 1.0, 0.3665], ["N", 0.6667, 0.1667, 0.3665], ["N", 0.8333, 0.5, 0.3665], ["N", 0.0, 0.8333, 0.3665], ["N", 1.0, 0.3333, 0.3665], ["H", 0.3333, 1.0, 0.3446], ["H", 0.1667, 0.1667, 0.3446], ["H", 0.3333, 0.5, 0.3446], ["H", 0.5, 0.8333, 0.3446], ["H", 0.6667, 0.6667, 0.3446], ["H", 0.6667, 0.1667, 0.3446], ["H", 0.8333, 0.5, 0.3446], ["H", 0.0, 0.8333, 0.3446], ["H", 1.0, 0.3333, 0.3446], ["Ga", 0.9997, 0.4982, 0.996], ["Ga", 0.1725, 0.8404, 0.9981], ["Ga", 0.0027, 0.0037, 0.0004], ["Ga", 0.1612, 0.3266, 0.0008], ["Ga", 0.3323, 0.6654, 0.9997], ["Ga", 0.3355, 0.1671, 0.002], ["Ga", 0.495, 0.5011, 0.9996], ["Ga", 0.6698, 0.8401, 0.9974], ["Ga", 0.5, 0.0018, 0.9993], ["Ga", 0.6665, 0.3338, 0.0019], ["Ga", 0.8335, 0.6671, 0.0062], ["Ga", 0.8291, 0.1668, 0.0009], ["N", 0.1651, 0.6683, 0.0118], ["N", 0.3349, 0.0018, 0.0153], ["N", 0.1706, 0.168, 0.0149], ["N", 0.3295, 0.4966, 0.0141], ["N", 0.4999, 0.833, 0.0127], ["N", 0.5014, 0.3391, 0.0141], ["N", 0.665, 0.6687, 0.0124], ["N", 0.8346, 0.0019, 0.0139], ["N", 0.6632, 0.167, 0.0152], ["N", 0.8366, 0.5016, 0.0139], ["N", 0.0016, 0.8344, 0.0131], ["N", 0.9979, 0.3322, 0.0141], ["Ga", 0.166, 0.6667, 0.0545], ["Ga", 0.334, 1.0, 0.0562], ["Ga", 0.1675, 0.1676, 0.0563], ["Ga", 0.3323, 0.4992, 0.0558], ["Ga", 0.4998, 0.8336, 0.055], ["Ga", 0.5, 0.3342, 0.056], ["Ga", 0.6647, 0.6673, 0.0558], ["Ga", 0.8332, 0.0005, 0.0556], ["Ga", 0.6656, 0.1657, 0.0563], ["Ga", 0.8348, 0.4989, 0.0563], ["Ga", 0.0026, 0.8353, 0.056], ["Ga", 0.9996, 0.3333, 0.0556], ["N", 0.0, 0.5, 0.0697], ["N", 0.1667, 0.8333, 0.0697], ["N", 0.0, 0.0, 0.0697], ["N", 0.1667, 0.3333, 0.0697], ["N", 0.3333, 0.6667, 0.0697], ["N", 0.3333, 0.1667, 0.0697], ["N", 0.5, 0.5, 0.0697], ["N", 0.6667, 0.8333, 0.0697], ["N", 0.5, 0.0, 0.0697], ["N", 0.6667, 0.3333, 0.0697], ["N", 0.8333, 0.6667, 0.0697], ["N", 0.8333, 0.1667, 0.0697], ["Ga", 0.0, 0.5, 0.1118], ["Ga", 0.1667, 0.8333, 0.1118], ["Ga", 0.0, 0.0, 0.1118], ["Ga", 0.1667, 0.3333, 0.1118], ["Ga", 0.3333, 0.6667, 0.1118], ["Ga", 0.3333, 0.1667, 0.1118], ["Ga", 0.5, 0.5, 0.1118], ["Ga", 0.6667, 0.8333, 0.1118], ["Ga", 0.5, 0.0, 0.1118], ["Ga", 0.6667, 0.3333, 0.1118], ["Ga", 0.8333, 0.6667, 0.1118], ["Ga", 0.8333, 0.1667, 0.1118], ["N", 0.1667, 0.6667, 0.1256], ["N", 0.3333, 1.0, 0.1256], ["N", 0.1667, 0.1667, 0.1256], ["N", 0.3333, 0.5, 0.1256], ["N", 0.5, 0.8333, 0.1256], ["N", 0.5, 0.3333, 0.1256], ["N", 0.6667, 0.6667, 0.1256], ["N", 0.8333, 1.0, 0.1256], ["N", 0.6667, 0.1667, 0.1256], ["N", 0.8333, 0.5, 0.1256], ["N", 0.0, 0.8333, 0.1256], ["N", 1.0, 0.3333, 0.1256], ["Ga", 0.1667, 0.6667, 0.1677], ["Ga", 0.3333, 1.0, 0.1677], ["Ga", 0.1667, 0.1667, 0.1677], ["Ga", 0.3333, 0.5, 0.1677], ["Ga", 0.5, 0.8333, 0.1677], ["Ga", 0.5, 0.3333, 0.1677], ["Ga", 0.6667, 0.6667, 0.1677], ["Ga", 0.8333, 1.0, 0.1677], ["Ga", 0.6667, 0.1667, 0.1677], ["Ga", 0.8333, 0.5, 0.1677], ["Ga", 0.0, 0.8333, 0.1677], ["Ga", 1.0, 0.3333, 0.1677], ["N", 0.0, 0.5, 0.1815], ["N", 0.1667, 0.8333, 0.1815], ["N", 0.0, 0.0, 0.1815], ["N", 0.1667, 0.3333, 0.1815], ["N", 0.3333, 0.6667, 0.1815], ["N", 0.3333, 0.1667, 0.1815], ["N", 0.5, 0.5, 0.1815], ["N", 0.6667, 0.8333, 0.1815], ["N", 0.5, 0.0, 0.1815], ["N", 0.6667, 0.3333, 0.1815], ["N", 0.8333, 0.6667, 0.1815], ["N", 0.8333, 0.1667, 0.1815], ["Ga", 0.0, 0.5, 0.2236], ["Ga", 0.1667, 0.8333, 0.2236], ["Ga", 0.0, 0.0, 0.2236], ["Ga", 0.1667, 0.3333, 0.2236], ["Ga", 0.3333, 0.6667, 0.2236], ["Ga", 0.3333, 0.1667, 0.2236], ["Ga", 0.5, 0.5, 0.2236], ["Ga", 0.6667, 0.8333, 0.2236], ["Ga", 0.5, 0.0, 0.2236], ["Ga", 0.6667, 0.3333, 0.2236], ["Ga", 0.8333, 0.6667, 0.2236], ["Ga", 0.8333, 0.1667, 0.2236], ["N", 0.1667, 0.6667, 0.2374], ["N", 0.3333, 1.0, 0.2374], ["N", 0.1667, 0.1667, 0.2374], ["N", 0.3333, 0.5, 0.2374], ["N", 0.5, 0.8333, 0.2374], ["N", 0.5, 0.3333, 0.2374], ["N", 0.6667, 0.6667, 0.2374], ["N", 0.8333, 1.0, 0.2374], ["N", 0.6667, 0.1667, 0.2374], ["N", 0.8333, 0.5, 0.2374], ["N", 0.0, 0.8333, 0.2374], ["N", 1.0, 0.3333, 0.2374], ["H", 0.3333, 1.0, 0.2594], ["H", 0.1667, 0.1667, 0.2594], ["H", 0.3333, 0.5, 0.2594], ["H", 0.5, 0.8333, 0.2594], ["H", 0.6667, 0.6667, 0.2594], ["H", 0.6667, 0.1667, 0.2594], ["H", 0.8333, 0.5, 0.2594], ["H", 0.0, 0.8333, 0.2594], ["H", 1.0, 0.3333, 0.2594], ["O", 0.7669, 0.4757, 0.8715], ["Al", 0.0134, 0.2201, 0.7723], ["O", 0.2569, 0.4924, 0.9161], ["O", 0.4858, 0.4874, 0.9584], ["Al", 0.322, 0.5162, 0.8804], ["O", 0.1843, 0.1767, 0.9164], ["Al", 0.4234, 0.5845, 0.9357], ["N", 0.1204, 0.8916, 0.7372], ["N", 0.1278, 0.9312, 0.7991], ["Al", 0.7662, 0.7526, 0.6649], ["O", 0.1368, 0.3059, 0.9601], ["Al", 0.5687, 0.4513, 0.737], ["O", 0.6138, 0.6045, 0.6761], ["O", 0.8783, 0.0738, 0.6958], ["O", 0.6652, 0.0544, 0.6664], ["N", 0.6238, 0.3092, 0.6524], ["Al", 0.3362, 0.788, 0.8467], ["O", 0.1861, 0.5437, 0.7991], ["O", 0.6882, 0.9922, 0.7962], ["Al", 0.5508, 0.499, 0.8043], ["N", 0.9573, 0.2332, 0.8093], ["Al", 0.7393, 0.2979, 0.7462], ["O", 0.3157, 0.6124, 0.9615], ["Si", 0.3233, 0.338, 0.7041], ["O", 0.1618, 0.9541, 0.685], ["Al", 0.3068, 0.2565, 0.7692], ["Al", 0.5431, 0.8728, 0.6579], ["Al", 0.5036, 0.6384, 0.7038], ["O", 0.9781, 0.6651, 0.6935], ["Al", 0.7071, 0.1262, 0.8842], ["N", 0.0203, 0.6661, 0.7818], ["O", 0.7575, 0.7872, 0.8783], ["Al", 0.8161, 0.5475, 0.839], ["Al", 0.0499, 0.9588, 0.7664], ["O", 0.0992, 0.3832, 0.754], ["Al", 0.5547, 0.2136, 0.8331], ["O", 0.6087, 0.6272, 0.7323], ["O", 0.3987, 0.6512, 0.737], ["O", 0.3782, 0.1788, 0.9622], ["O", 0.417, 0.7969, 0.8132], ["O", 0.7536, 0.2647, 0.9107], ["Al", 0.8091, 0.3181, 0.946], ["Al", 0.3037, 0.9502, 0.6619], ["N", 0.3012, 0.1166, 0.8592], ["O", 0.7253, 0.4524, 0.7443], ["O", 0.9946, 0.5057, 0.6429], ["O", 0.4932, 0.7868, 0.6909], ["O", 0.8551, 0.6831, 0.6432], ["Al", 0.8954, 0.2247, 0.7128], ["N", 0.5659, 0.1616, 0.871], ["O", 0.4884, 0.4006, 0.7712], ["Al", 0.6553, 0.3364, 0.8909], ["Al", 0.8282, 0.0442, 0.6594], ["Al", 0.1602, 0.7678, 0.7541], ["O", 0.9344, 0.4636, 0.83], ["Si", 0.8623, 0.3161, 0.809], ["Si", 0.9016, 0.859, 0.8575], ["O", 0.3889, 0.6575, 0.6408], ["Si", 0.7011, 0.0356, 0.7635], ["Al", 0.3624, 0.606, 0.8129], ["Al", 0.56, 0.4206, 0.6684], ["O", 0.2829, 0.2189, 0.8071], ["Al", 0.228, 0.5013, 0.7293], ["N", 0.4266, 0.0102, 0.6963], ["Al", 0.7578, 0.0123, 0.9393], ["O", 0.3568, 0.8953, 0.7507], ["O", 0.4288, 0.9233, 0.6397], ["N", 0.92, 0.7383, 0.8374], ["O", 0.4252, 0.0754, 0.8099], ["Al", 0.5167, 0.3444, 0.9468], ["O", 0.5045, 0.6766, 0.9029], ["O", 0.7339, 0.5349, 0.8039], ["O", 0.0356, 0.0297, 0.9629], ["N", 0.2742, 0.6, 0.8534], ["O", 0.2877, 0.0917, 0.6418], ["O", 0.9933, 0.0261, 0.6445], ["O", 0.1774, 0.3985, 0.6407], ["Al", 0.3547, 0.3185, 0.8412], ["O", 0.5438, 0.3587, 0.9118], ["O", 0.8586, 0.8391, 0.6966], ["O", 0.6799, 0.8565, 0.9588], ["O", 0.3859, 0.466, 0.8201], ["O", 0.356, 0.9008, 0.8729], ["O", 0.3476, 0.3808, 0.8748], ["O", 0.9007, 0.2109, 0.6412], ["Al", 0.4686, 0.879, 0.7207], ["O", 0.2045, 0.8952, 0.9605], ["Al", 0.4362, 0.0536, 0.7732], ["O", 0.7752, 0.1541, 0.9626], ["O", 0.1593, 0.738, 0.8322], ["O", 0.0295, 0.3688, 0.6952], ["Al", 0.5591, 0.717, 0.7582], ["O", 0.1518, 0.6168, 0.7389], ["O", 0.0265, 0.949, 0.8791], ["O", 0.1161, 0.1428, 0.7647], ["N", 0.4815, 0.3494, 0.7034], ["N", 0.6296, 0.8973, 0.74], ["O", 0.4314, 0.435, 0.6413], ["O", 0.4782, 0.0055, 0.9604], ["Al", 0.1182, 0.558, 0.8329], ["Si", 0.3355, 0.5021, 0.6544], ["Al", 0.1484, 0.0793, 0.664], ["O", 0.6119, 0.1269, 0.7602], ["O", 0.7426, 0.2486, 0.7096], ["Al", 0.2966, 0.0139, 0.7225], ["O", 0.1973, 0.2142, 0.687], ["O", 0.8788, 0.9669, 0.8354], ["O", 0.8375, 0.1572, 0.861], ["O", 0.9249, 0.1172, 0.9254], ["Al", 0.8222, 0.9492, 0.7258], ["N", 0.702, 0.8607, 0.6451], ["O", 0.0971, 0.2015, 0.8546], ["Al", 0.1479, 0.4679, 0.9455], ["O", 0.2944, 0.3603, 0.7371], ["O", 0.5746, 0.8375, 0.8549], ["N", 0.8591, 0.138, 0.7483], ["Si", 0.3903, 0.0564, 0.8797], ["Si", 0.9444, 0.1389, 0.8402], ["Si", 0.3492, 0.0215, 0.948], ["N", 0.8731, 0.3859, 0.7748], ["Al", 0.0074, 0.8231, 0.7062], ["Al", 0.0183, 0.3716, 0.6585], ["Al", 0.9948, 0.6564, 0.6577], ["Al", 0.067, 0.5118, 0.7705], ["Si", 0.0707, 0.1517, 0.9398], ["O", 0.5314, 0.3594, 0.8318], ["O", 0.3593, 0.0497, 0.9144], ["O", 0.6738, 0.3518, 0.9622], ["Si", 0.6298, 0.814, 0.8852], ["O", 0.8796, 0.8891, 0.7541], ["O", 0.1539, 0.7979, 0.643], ["N", 0.9857, 0.459, 0.9565], ["Si", 0.051, 0.7717, 0.8132], ["N", 0.5609, 0.6817, 0.796], ["O", 0.7031, 0.2401, 0.8171], ["O", 0.3618, 0.1366, 0.7522], ["Al", 0.6107, 0.1705, 0.6803], ["Al", 0.8351, 0.5343, 0.7755], ["Al", 0.1582, 0.1252, 0.8802], ["O", 0.6674, 0.9617, 0.9041], ["Al", 0.5988, 0.8424, 0.8165], ["Al", 0.2601, 0.0632, 0.8209], ["N", 0.3297, 0.4922, 0.6907]]}, "definitions": "The barrier for holes is the channel's valence edge less the insulator's, and that for electrons is the insulator's conduction edge less the channel's. By our own rule, the glass's valence edge passes over one filled level for every 20 anions, which in oxides usually puts it 0.2 to 0.7 eV under the highest, and with nitrogen can put it further. Its conduction edge passes over up to as many empty levels that are spread over fewer than ten atoms.", "run_times": ["r²SCAN and HSE06 on the channel's crystal (4 atoms): 11 s on 16 vCPUs (Intel Xeon).", "melt, quench and vibrations of the glass with PET-MAD, 6 runs (125 atoms): 2,082 to 2,630 s each on 4 vCPUs (AMD EPYC).", "r²SCAN relaxation of the glass in the DFT code, 6 runs (125 atoms): 127 to 784 s each on 16 vCPUs (Intel Xeon).", "levels of the glass in the DFT code, once with HSE06 and twice with dielectric-dependent PBE0, 6 runs (125 atoms): 215 to 430 s each on 16 vCPUs (Intel Xeon).", "melt and quench of the insulator on the channel with PET-MAD, 10 runs (311 atoms): 1,290 to 1,848 s each on 16 vCPUs (AMD EPYC).", "r²SCAN relaxation of the stack in the DFT code, 10 runs (401 atoms): 410 to 2,162 s each on 16 vCPUs (AMD EPYC, Intel Xeon)."]}